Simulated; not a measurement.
{"formula": "BaCa(SO4)2", "space_group": "P-3m1", "property": "Seebeck coefficient against doping and temperature", "of": {"carriers": "holes"}, "method": {"name": "Boltzmann equation at a constant relaxation time, on HSE06's bands with spin–orbit coupling, as our own script fitted them to its levels and r²SCAN's", "program": "The DFT code and BoltzTraP2 26.3.1", "known_error": "In our only tests with gaps over 1 eV in r²SCAN, on three oxides and TiCoSb, whose gaps reach 2.2 eV, it fell short of all 14 measured coefficients, typically by a third."}, "notes": ["BoltzTraP2 interpolated the bands from 49 k-points that symmetry leaves distinct, and misses further points near the edges by about 1 meV.", "Each mass is that of one parabolic band with as many holes and the same conductivity or Seebeck coefficient.", "While one sign of carrier conducts, the coefficient depends on how the relaxation time changes with energy, and not on its length. The second set of values has scattering in proportion to the density of states, which in doped crystals missed measurements by more, nearly always falling short, and sometimes had the wrong sign.", "Doping only moves the Fermi level in the static crystal's bands, which is crude at 10²¹ per cm³. Phonon drag and polarons are left out, and whether the crystal can be so doped or so heated isn't calculated.", "The remaining notes are on the crystal's structure and ground state.", "The gap in r²SCAN is typically 20 to 30% too narrow, by our tests."], "caution": "Some of these results are doubtful; see the notes after them.", "values": {"net_doping_per_cm3": [1e+18, 1e+19, 1e+20, 1e+21], "seebeck_coefficient_microvolt_per_K": {"300 K": [665, 467, 272, 102], "600 K": [761, 562, 365, 180], "900 K": [821, 622, 425, 233]}, "seebeck_coefficient_with_scattering_by_density_of_states_microvolt_per_K": {"300 K": [618, 420, 223, 50], "600 K": [698, 500, 302, 112], "900 K": [754, 556, 358, 164]}, "seebeck_coefficient_by_axis_microvolt_per_K": {"a": {"300 K": [664, 466, 270, 98], "600 K": [754, 556, 359, 172], "900 K": [814, 616, 418, 226]}, "c": {"300 K": [873, 676, 485, 317], "600 K": [923, 724, 524, 312], "900 K": [912, 714, 515, 310]}}, "conductivity_over_relaxation_time_1e18_per_ohm_m_s": {"300 K": [0.01, 0.1, 0.98, 8.3], "600 K": [0.0068, 0.068, 0.67, 5.8], "900 K": [0.0047, 0.047, 0.47, 4.3]}, "conductivity_over_relaxation_time_by_axis_1e18_per_ohm_m_s": {"a": {"300 K": [0.015, 0.15, 1.5, 12], "600 K": [0.0099, 0.099, 0.97, 8.2], "900 K": [0.0066, 0.066, 0.65, 5.9]}, "c": {"300 K": [0.0002, 0.0021, 0.022, 0.46], "600 K": [0.00077, 0.0077, 0.079, 0.96], "900 K": [0.00095, 0.0095, 0.096, 1.0]}}, "fermi_level_below_the_valence_band_top_eV": {"300 K": [-0.14, -0.08, -0.02, 0.07], "600 K": [-0.35, -0.23, -0.11, 0.03], "900 K": [-0.58, -0.4, -0.22, -0.04]}, "conductivity_mass_in_electron_masses": {"300 K": [2.8, 2.8, 2.9, 3.4], "600 K": [4.1, 4.1, 4.2, 4.9], "900 K": [6.0, 6.0, 6.0, 6.6]}, "seebeck_mass_in_electron_masses": {"300 K": [3.8, 3.8, 3.8, 3.7], "600 K": [4.0, 4.0, 4.0, 4.0], "900 K": [4.2, 4.2, 4.2, 4.2]}, "highest_power_factor_over_relaxation_time_1e10_W_per_m_K2_s": {"300 K": 9.9, "600 K": 19, "900 K": 23}, "doping_at_that_power_factor_per_cm3": {"300 K": 4e+20, "600 K": 1e+21, "900 K": 1e+21}, "seebeck_coefficient_at_that_power_factor_microvolt_per_K": {"300 K": 155, "600 K": 180, "900 K": 233}, "gap_of_these_bands_eV": 7.19}, "structure": {"cell": {"a": 5.333, "c": 7.754}, "sites": [["Ba", "1a", 0, 0, 0], ["Ca", "1b", 0, 0, 0.5], ["S", "2d", "1/3", "2/3", 0.2331], ["O", "2d", "1/3", "2/3", 0.0427], ["O", "6i", 0.1823, 0.8177, 0.2961]], "relaxed_in": "r²SCAN", "starting_structure": "a calculated one from the Alexandria database"}, "ground_state": {"method": "r²SCAN", "program": "dft", "energy_above_hull_meV_per_atom": 37, "magnetic_order": "none"}, "notes_on_the_results": {"notes": ["The bands are r²SCAN's, corrected by a fit to HSE06's own levels at 38 k-points. Near the edges the fit misses a point that is left out of it by about 1 meV, on average.", "The bands have a gap of 7.19 eV, against a gap of 6.01 eV in r²SCAN with spin–orbit coupling.", "Within 0.3 eV of their top, the valence bands have maxima at Γ (one valley), at A (one valley, 0.05 eV lower), at K (2 valleys, 0.16 eV lower), at A (one valley, 0.23 eV lower) and further off at other points. Valleys with a barrier of under 15 meV between them count as one.", "The values without an axis are for grains of all orientations side by side. It can conduct under 5% as well along c as it does at best, so the coefficient there is of little use.", "The highest power factor is sought among the dopings of 10¹⁷ to 10²¹ per cm³ that give the coefficient the carriers' own sign, and leave the Fermi level within 0.5 eV of the gap. At 600 and 900 K it is still rising at one of those limits."]}, "run_times": {"this_property": ["r²SCAN+SOC single point with band energies, 3 runs (12 atoms, 75 k-points): from 9 s (bands at 7 k-points) to 22 s (bands at 31 k-points) on 16 vCPUs (Intel Xeon), summing to 52 s.", "Gaussian-process model of a hybrid's correction to the bands, 3 runs: 1 s each on 4 vCPUs (Intel Xeon), summing to 3 s.", "HSE06+SOC single point with band energies, 2 runs (12 atoms, 36 k-points, light settings): 3.1 min (bands at 13 k-points) and 3.3 min (bands at 18 k-points) on 16 vCPUs (Intel Xeon).", "BoltzTraP2, band interpolation and Boltzmann transport (12 atoms, 8 bands, 49 irreducible k-points): 4 s on 4 vCPUs (Intel Xeon).", "BoltzTraP2, band interpolation and search for valleys (12 atoms, 8 bands, 49 irreducible k-points): 2 s on 4 vCPUs (Intel Xeon).", "Together these used 1.9 vCPU-hours."]}}